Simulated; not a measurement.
{"formula": "Ni2ZnGe", "space_group": "Fm-3m", "property": "surface energy and work function", "of": {"face": "(1 1 1)", "terminations": ["half a plane of Ni, with Zn at 0.83 Å beneath it as cut", "half a plane of Ni, with Ge at 0.83 Å beneath it as cut"]}, "method": {"name": "r²SCAN on a slab", "program": "dft", "known_error": "In our r²SCAN tests, work functions were 0.2 eV too low on average and up to 0.7 (37 faces of 16 crystals), and five elements' mean surface energies within 21% of measurement; compounds' are untested."}, "notes": ["The slab has no spin, so any moment that Ni would take up at the face is left out.", "The surface stress is rough: in our test on one face of a metal, it went from 0.8 to 1.9 N/m with the mesh and the thickness.", "The cut leaves half of one plane on each side, and a face that ends in a whole plane can have very different values.", "The cut breaks 21.1 Ni–Ge (2.48 Å), 21.1 Ni–Ni (2.87 Å), 21.1 Ni–Zn (2.48 Å) and 21.1 Zn–Ge (2.87 Å) bonds per nm², for the two new faces together.", "The slab's two sides differ, so its energy and stress are their means, and any pair of numbers is in the order of the terminations.", "The slab is bare and stoichiometric. A learned potential (PET-OMat) chose its cut and starting positions, from which r²SCAN relaxed it, with its middle held. A reconstruction may have been missed, and no other thickness was tried."], "values": {"mean_surface_energy_J_per_m2": 1.4, "work_function_eV": [4.55, 4.64], "mean_tensile_surface_stress_averaged_over_directions_N_per_m": 3.2, "outer_atoms_move_out_from_slab_middle_A": [{"Ni": -0.4}, {"Ni": -0.32}]}, "structure": {"cell": {"a": 5.736}, "sites": [["Ni", "8c", 0.25, 0.25, 0.25], ["Zn", "4a", 0, 0, 0], ["Ge", "4b", 0.5, 0.5, 0.5]], "relaxed_in": "r²SCAN", "starting_structure": "a calculated one from the Materials Project", "slab": {"atoms": 40, "thickness_A": 16.6, "surface_cell": {"a": 4.06, "b": 7.03, "gamma": 90.0}}}, "ground_state": {"method": "r²SCAN", "program": "dft", "energy_above_hull_meV_per_atom": 49, "magnetic_order": "none"}, "notes_on_the_results": {"notes": ["Another cut of this face gives 1.45 J/m², as the mean of its two sides.", "Another cut of this face gives 1.51 J/m²."]}, "run_times": {"this_property": ["The learned potential PET-OMat, first guess at the structure, which DFT may not use (4 atoms): 9 s on 4 vCPUs (AMD EPYC).", "The learned potential PET-OMat, screening and relaxations of candidate slabs, 3 runs (at most 112 atoms): from 29 s (1 face) to 78 s (7 faces) on 16 vCPUs, summing to 2.4 min.", "r²SCAN relaxation in a fixed cell (28 atoms, 63 k-points, cell with vacuum, 4 steps): 88 s on 4 vCPUs (Intel Xeon Platinum 8488C).", "r²SCAN single point (28 atoms, 140 k-points, cell with vacuum): 72 s on 16 vCPUs (AMD EPYC).", "r²SCAN single point (4 atoms, 4,480 k-points): 41 s on 4 vCPUs (Intel Xeon 6975P-C).", "r²SCAN relaxation in a fixed cell, 6 runs (cell with vacuum): from 18 s (20 atoms, 81 k-points, 5 steps) to 88 s (40 atoms, 54 k-points, 4 steps) on 16 vCPUs (AMD EPYC), summing to 4.6 min.", "r²SCAN single point, 7 runs: from 21 s (20 atoms, 196 k-points, cell with vacuum) to 1.9 min (40 atoms, 112 k-points, cell with vacuum) on 16 vCPUs (AMD EPYC), summing to 6.3 min.", "r²SCAN single point, 3 runs: from 38 s (4 atoms, 3,920 k-points) to 63 s (8 atoms, 2,300 k-points) on 4 vCPUs (AMD EPYC), summing to 2.3 min.", "Together these used 4.2 vCPU-hours.", "These runs were for 7 cuts of its faces together."]}}